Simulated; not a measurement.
{"material": "amorphous La₅₆Al₄₄ oxynitride with 30% N", "nominal_atomic_percent": {"Al": 19.09, "La": 24.3, "N": 16.98, "O": 39.62}, "how_its_cells_were_made": "The learned potential PET-MAD-S 1.6 cooled 6 melts of about 99 atoms (starting temperature 3500 to 4100 K) at 78 to 90 K/ps, with its pressure corrected to DFT's, to 45% of their starting temperature, and then to 300 K in a few ps. VASP, in r²SCAN+rVV10 without spin, then relaxed each glass's atoms and volume at 0 K. Springs kept the hot anions from pairing. So fast a quench leaves more disorder than a real glass has, and the composition may really crystallise or unmix.", "cell": "Number 4 of 6. One cell's values scatter about the glass's.", "atoms_in_the_cell": {"Al": 18, "La": 24, "N": 16, "O": 39}, "structure": {"method": "A learned potential's quench, last relaxed in r²SCAN+rVV10 by our DFT code.", "cubic_cell_side_angstrom": 11.361, "positions_angstrom": {"Al": [[8.67, 5.13, 7.16], [9.91, 7.58, 10.83], [8.42, 10.83, 5.61], [1.88, 0.86, 10.04], [7.99, 3.86, 10.32], [3.33, 4.54, 7.86], [5.62, 4.7, 0.12], [1.51, 5.88, 1.83], [3.74, 8.01, 8.2], [0.67, 1.86, 3.21], [1.85, 8.82, 5.46], [3.67, 7.49, 0.34], [5.55, 1.01, 4.23], [1.7, 10.12, 7.64], [11.13, 10.26, 11.22], [0.95, 7.95, 9.95], [3.75, 6.03, 9.75], [10.85, 10.89, 4.91]], "La": [[8.06, 7.31, 4.35], [5.28, 9.92, 6.33], [0.03, 4.46, 9.11], [7.74, 10.79, 2.43], [9.83, 3.05, 5.37], [7.8, 10.48, 9.56], [9.81, 1.62, 0.27], [7.06, 7.51, 0.76], [4.38, 7.57, 3.43], [11.24, 8.84, 2.56], [2.37, 3.3, 0.37], [4.17, 10.18, 10.51], [6.68, 2.63, 7.92], [3.06, 10.99, 2.81], [5.9, 1.67, 0.27], [5.57, 5.34, 5.82], [10.16, 4.95, 1.62], [10.68, 0.77, 8.04], [3.7, 3.45, 3.39], [7.25, 3.8, 2.91], [1.13, 5.37, 5.06], [2.57, 1.84, 6.4], [6.72, 7.09, 8.72], [10.43, 7.78, 7.36]], "N": [[7.88, 1.86, 9.94], [9.44, 9.62, 4.46], [2.82, 7.69, 10.0], [4.76, 3.63, 1.32], [10.92, 6.78, 9.42], [5.04, 6.39, 11.02], [7.66, 3.91, 6.25], [5.27, 9.07, 8.7], [4.0, 0.5, 5.07], [9.76, 0.72, 5.8], [8.27, 8.19, 10.12], [1.88, 0.45, 8.25], [2.98, 9.03, 6.91], [0.07, 8.51, 0.12], [4.26, 6.2, 7.97], [2.43, 8.95, 3.77]], "O": [[2.2, 1.8, 2.32], [7.84, 1.73, 1.69], [0.5, 0.09, 3.56], [9.7, 3.87, 10.89], [5.35, 0.5, 2.53], [10.66, 2.61, 2.4], [5.77, 2.76, 4.32], [0.77, 2.23, 10.29], [10.09, 11.04, 10.01], [0.89, 5.18, 0.35], [10.39, 2.86, 7.65], [4.45, 3.37, 7.16], [6.25, 5.82, 3.54], [0.7, 10.23, 6.09], [6.03, 3.78, 10.01], [3.56, 1.19, 10.66], [6.96, 0.03, 4.73], [9.29, 7.09, 1.13], [0.72, 7.5, 5.77], [6.9, 8.61, 2.75], [0.27, 6.6, 2.82], [9.07, 5.08, 3.71], [6.35, 10.66, 11.34], [7.39, 4.82, 0.56], [0.64, 9.17, 8.66], [0.93, 2.66, 4.8], [4.23, 8.94, 1.12], [1.71, 4.41, 2.74], [1.81, 4.24, 7.08], [1.39, 10.99, 11.2], [5.77, 7.86, 5.43], [8.07, 6.79, 6.8], [10.37, 5.39, 6.71], [2.88, 4.51, 9.61], [3.02, 6.62, 1.66], [3.52, 5.53, 4.7], [9.98, 10.65, 1.26], [7.72, 10.37, 7.16], [8.17, 4.87, 8.84]]}}, "density": {"method": "The volume that VASP's r²SCAN+rVV10 gave after the learned potential's quench.", "known_error": "It was 4% from the measured density (root mean square) in 45 oxide glasses and dense films.", "g_per_cm3": 5.29}, "thermal_conductivity": {"method": "Calculated by the harmonic theory of Allen and Feldman, in r²SCAN+rVV10 without spin, by our plane-wave PAW DFT code. That relaxed the cell's atoms again at its volume, to 0.003 eV/Å, and found its force constants by perturbation theory, at 500 eV and Γ. They were interpolated to 4×4×4 wavevectors, with the long-ranged forces of the Born charges. A mode's diffusivity sums its couplings to the others by the heat flux, and we gave that sum's delta function a Gaussian's standard deviation of 1.1 meV, which is four spacings of the lower half of the modes. The modes have Bose–Einstein statistics, and the structure is frozen at every temperature. Anharmonicity, the long free paths of sound waves, any electrons' heat and a film's interfaces are left out.", "known_error": "It usually reads low, and it failed its check on films. For about 55 bulk oxide glasses at room temperature, it gave a median 0.8 of the measured value, and 0.65 to 1.1 for eight in ten. About a quarter of those were measured as diffusivities, which we multiplied by our own heat capacities. For 19 oxide and nitride films the median was 0.8 too, but that range was 0.5 to 1.6, and it predicted the changes between one laboratory's films no better than assuming none. In–Zn and In–Ga–Zn oxides read 0.45 to 0.75, and no oxide of Hf or Zr could be checked. Other temperatures are nearly unchecked, and the cold values can be much lower still, as Si₃N₄'s was at 100 K.", "at_300_k_w_per_m_k": 0.749, "along_x_y_and_z_at_300_k_w_per_m_k": [0.759, 0.757, 0.732], "by_temperature_w_per_m_k": {"100 K": 0.397, "150 K": 0.536, "200 K": 0.634, "250 K": 0.702, "300 K": 0.749, "400 K": 0.807, "500 K": 0.839, "600 K": 0.857}}, "dielectric_response": {"method": "Perturbation theory in r²SCAN+rVV10 by our DFT code, on a shifted 2×2×2 mesh, with the ions' part from the harmonic modes at Γ. One soft mode can dominate that part in a cell.", "known_error": "These weren't themselves checked against measurements. In 356 oxide cells both constants were a median 2% above those of a method in VASP, whose static constant erred by about 25% against measured oxides. That one was 1.6 to 1.8 times too high for five of nine films with much La or Zr, and only 0.4 to 0.6 of the four highest measured constants, those of Nb₂O₅, SrTa₂O₆, LaLuO₃ and a bismuth borate.", "electronic_dielectric_constant": 4.46, "static_dielectric_constant": 27.6, "mean_born_charges_e": {"Al": 2.52, "La": 4.0, "N": -2.86, "O": -2.45}}, "run_times": ["r²SCAN+rVV10 relaxation, perturbation theory with a field and Allen–Feldman sums in our DFT code (97 atoms): 513 s on 16 vCPUs (AMD EPYC)."]}